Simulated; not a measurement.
{"material": "amorphous Hf₀.₉Lu₀.₁O₁.₉₅ on monolayer MoTe₂", "family": "amorphous insulators on monolayer channels", "design": {"channel": "MoTe2", "host": "Hf", "guest": "Lu", "share": 0.1, "nitrogen": 0}, "what": "one periodic stack of amorphous Hf₀.₉Lu₀.₁O₁.₉₅ and monolayer MoTe₂, with two interfaces", "formula": "Hf41Lu4Mo12H8O92Te24", "method": "A stack is periodic, with one perfect trigonal prismatic sheet of 12 formula units between the two faces of a film of the insulator. The film was melted and quenched alone by the learned potential PET-MAD, with every mass set to 25 u, and four hydrogens on each face, which extra anions balance (two H₂O in an oxide). Restraints kept it within 21 Å, the anions apart, and each hydrogen on an anion near its face. That potential, with D3's dispersion, laid the sheet on the film and set the stack's height. Then r²SCAN+rVV10 relaxed its atoms for up to about eight steps at Γ, and r²SCAN at one other k-point lined up the sheet and the film's middle by the potentials at their atoms. The insulator's edges are medians over 6 cells of the glass alone, which PET-MAD quenched and r²SCAN relaxed. They are from PBE0 with 1/ε∞ of exact exchange, in one snapshot of PET-MAD's zero-point and 300 K vibrations. The sheet is cut from the 2H crystal, as r²SCAN+rVV10 relaxes that. Its edges are the free sheet's in HSE06, each moved as spin–orbit coupling moves r²SCAN's. The code is our DFT code, but for the crystal, the spin–orbit shifts and the glass's ε∞, which are VASP's.", "check_against_measurements": {"summary": "This method failed its check, against 20 barriers for holes by photoemission on MoS₂ and WS₂ of one or more layers. A change of insulator was 1.31 eV off (root mean square), where 0.5 was allowed and predicting no change gives 1.28. The values were 1.0 eV off, and the worst, one each of TiO₂ and ZnO, 2.5 eV. Three changes of channel on silica were 0.95 eV off, against 0.57. Six conduction edges by internal photoemission were from 0.4 eV too low to 1.4 eV too high. These figures are from before hydrogen was tethered to the anions in the melt. The channel's gap, which the barrier for electrons subtracts, is unchecked, as are the density, the permittivity and the bonds.", "properties": {}}, "caveats": ["The barriers rest on the dipoles of the film's faces, which the potential and the assumed amount of hydrogen set, and the standard errors leave that out. The potential feels no long-range field, and nothing keeps a film unpolarised. So a stack's barriers are for the film's middle, between faces whose own can differ by 2 eV. An insulator that is grown on a sheet may meet it quite differently, and its screening of the sheet's gap isn't included.", "A stack has a gap if r²SCAN gives it over 0.3 eV at its one k-point. The others are averaged in, and the mean is unsound if they are the majority.", "By our own rule, a cell is partly crystallised if its cations' strongest Bragg peak is over half a perfect crystal's. Glassy ones have 0.15 to 0.4 of it, and some lie between.", "The hybrid's gaps of these glasses can miss those of real films by about 2 eV either way. Silica's is 9.9 eV against a measured 8.9 (Afanas'ev and Stesmans, 2000).", "The quick quench leaves defects in some films, such as molecules of water, or silicon with under four anions."], "this_stack": {"electron_barrier_ev": 1.859, "hole_barrier_ev": 2.959, "r2scan_gap_at_one_k_point_ev": 1.522}, "mean_of_all_stacks": {"electron_barrier_ev": 1.745, "hole_barrier_ev": 3.071, "percent_with_a_gap": 100.0}, "partly_crystallised": false, "strongest_bragg_peak_of_the_cations": 0.284, "closest_pair_across_without_hydrogen": {"atoms": "Te–O", "angstrom": 3.2}, "hydrogens_on_no_anion": 0, "oxygens_with_two_or_more_hydrogens": 0, "quench_ps": 14.1, "structure_from_learned_potential": {"lattice_angstrom": [[12.271, 0.0, 0.0], [-6.135, 10.627, 0.0], [0.0, 0.0, 24.633]], "sites_fractional": [["Mo", 0.1667, 0.643, 0.0619], ["Te", 0.8316, 0.3075, 0.989], ["Te", 0.8332, 0.3113, 0.1349], ["Mo", 0.3314, 0.9776, 0.0646], ["Te", 0.9998, 0.6434, 0.9884], ["Te", 0.9988, 0.6413, 0.1328], ["Mo", 0.1644, 0.1405, 0.0642], ["Te", 0.8305, 0.8094, 0.9888], ["Te", 0.834, 0.809, 0.1361], ["Mo", 0.3319, 0.4758, 0.0634], ["Te", 0.9994, 0.1419, 0.9904], ["Te", 0.9987, 0.1439, 0.136], ["Mo", 0.5, 0.8111, 0.0648], ["Te", 0.1674, 0.4766, 0.9891], ["Te", 0.1654, 0.4768, 0.1353], ["Mo", 0.5, 0.3102, 0.0641], ["Te", 0.1664, 0.9768, 0.9901], ["Te", 0.1619, 0.973, 0.137], ["Mo", 0.6669, 0.6433, 0.0633], ["Te", 0.3309, 0.3062, 0.9919], ["Te", 0.3318, 0.309, 0.1366], ["Mo", 0.8333, 0.9756, 0.0635], ["Te", 0.4993, 0.6447, 0.992], ["Te", 0.4996, 0.6424, 0.1364], ["Mo", 0.6657, 0.1431, 0.0634], ["Te", 0.3354, 0.8141, 0.9918], ["Te", 0.3307, 0.8089, 0.1364], ["Mo", 0.8314, 0.4754, 0.0611], ["Te", 0.498, 0.1434, 0.9914], ["Te", 0.4998, 0.1436, 0.1369], ["Mo", 0.9985, 0.8096, 0.0618], ["Te", 0.6634, 0.4754, 0.9896], ["Te", 0.6683, 0.4775, 0.136], ["Mo", 0.9996, 0.3103, 0.0623], ["Te", 0.6666, 0.9754, 0.9913], ["Te", 0.6674, 0.9775, 0.1366], ["Hf", 0.6775, 0.7562, 0.844], ["O", 0.7932, 0.1611, 0.5907], ["Hf", 0.0234, 0.7838, 0.4926], ["O", 0.1716, 0.325, 0.5654], ["O", 0.7476, 0.063, 0.4045], ["O", 0.1623, 0.6252, 0.6565], ["Hf", 0.6091, 0.4567, 0.8008], ["O", 0.3712, 0.786, 0.3909], ["Hf", 0.2725, 0.2934, 0.8403], ["O", 0.6431, 0.6087, 0.532], ["O", 0.6298, 0.9302, 0.783], ["Hf", 0.3812, 0.6316, 0.4005], ["O", 0.7145, 0.3077, 0.394], ["Hf", 0.8313, 0.2427, 0.4308], ["O", 0.1398, 0.8892, 0.5642], ["O", 0.6284, 0.1814, 0.6454], ["O", 0.4343, 0.9219, 0.4853], ["O", 0.758, 0.5805, 0.7541], ["O", 0.8789, 0.7673, 0.5396], ["Hf", 0.4541, 0.8015, 0.5412], ["Hf", 0.9726, 0.1698, 0.5644], ["O", 0.086, 0.1393, 0.3903], ["O", 0.5969, 0.7787, 0.5866], ["Hf", 0.1909, 0.4887, 0.6221], ["O", 0.1422, 0.5162, 0.5416], ["O", 0.7066, 0.5591, 0.4267], ["Hf", 0.0223, 0.9733, 0.8179], ["O", 0.7288, 0.8753, 0.6864], ["O", 0.4133, 0.4422, 0.5313], ["Hf", 0.3104, 0.9822, 0.5267], ["O", 0.2656, 0.1381, 0.5367], ["O", 0.991, 0.3719, 0.6156], ["O", 0.9717, 0.6691, 0.4329], ["Hf", 0.1449, 0.3317, 0.3893], ["O", 0.9318, 0.2702, 0.5033], ["O", 0.5134, 0.368, 0.6087], ["Hf", 0.5522, 0.4585, 0.4756], ["O", 0.0467, 0.9484, 0.3203], ["O", 0.7838, 0.8967, 0.3383], ["O", 0.1667, 0.3805, 0.8409], ["O", 0.3932, 0.2951, 0.2895], ["O", 0.5677, 0.7786, 0.3875], ["Hf", 0.2656, 0.4752, 0.5054], ["O", 0.9397, 0.9342, 0.7388], ["Hf", 0.6379, 0.1884, 0.5567], ["O", 0.4226, 0.2597, 0.8205], ["O", 0.2225, 0.2741, 0.7615], ["O", 0.7254, 0.3939, 0.8114], ["O", 0.6162, 0.8714, 0.4931], ["O", 0.0156, 0.133, 0.6364], ["O", 0.1436, 0.1234, 0.8619], ["O", 0.2912, 0.2274, 0.6661], ["O", 0.3245, 0.847, 0.5827], ["Hf", 0.5427, 0.77, 0.722], ["Hf", 0.6854, 0.7043, 0.3803], ["O", 0.7562, 0.4005, 0.686], ["O", 0.3048, 0.4561, 0.3465], ["Hf", 0.5415, 0.2038, 0.4287], ["O", 0.4834, 0.6096, 0.6851], ["O", 0.8686, 0.7601, 0.361], ["O", 0.5189, 0.8922, 0.6748], ["O", 0.2026, 0.8292, 0.4749], ["O", 0.4475, 0.1053, 0.5806], ["O", 0.8386, 0.9298, 0.8348], ["O", 0.4401, 0.1239, 0.7045], ["O", 0.9503, 0.7136, 0.6506], ["O", 0.2336, 0.315, 0.4569], ["Hf", 0.3192, 0.2835, 0.5878], ["O", 0.9956, 0.6272, 0.5549], ["O", 0.8889, 0.4322, 0.4621], ["O", 0.1884, 0.8441, 0.3483], ["O", 0.2526, 0.8712, 0.6784], ["Hf", 0.7034, 0.9782, 0.6243], ["Hf", 0.3563, 0.0925, 0.7759], ["O", 0.5562, 0.0223, 0.8796], ["O", 0.3601, 0.6186, 0.5808], ["Lu", 0.2036, 0.7117, 0.7389], ["O", 0.998, 0.7432, 0.2453], ["O", 0.5107, 0.7364, 0.8586], ["O", 0.3908, 0.7325, 0.768], ["O", 0.36, 0.9397, 0.797], ["O", 0.8232, 0.9716, 0.5696], ["O", 0.5163, 0.3884, 0.7269], ["O", 0.7841, 0.1075, 0.6934], ["Hf", 0.5743, 0.9351, 0.4253], ["O", 0.6675, 0.7345, 0.767], ["Hf", 0.9544, 0.4391, 0.5366], ["Lu", 0.1052, 0.1178, 0.7032], ["O", 0.1724, 0.5436, 0.7827], ["O", 0.0189, 0.6474, 0.7674], ["Hf", 0.835, 0.5105, 0.4026], ["O", 0.1809, 0.4069, 0.697], ["Hf", 0.0113, 0.7513, 0.3251], ["Hf", 0.7443, 0.8164, 0.5219], ["Lu", 0.8087, 0.5984, 0.5858], ["Hf", 0.32, 0.5735, 0.8305], ["O", 0.4928, 0.5476, 0.4187], ["O", 0.9788, 0.1569, 0.7658], ["Hf", 0.3609, 0.4118, 0.7099], ["Hf", 0.827, 0.2792, 0.6601], ["O", 0.0255, 0.0968, 0.5063], ["O", 0.346, 0.4424, 0.6299], ["O", 0.01, 0.8178, 0.8413], ["Hf", 0.432, 0.9811, 0.6444], ["Hf", 0.8601, 0.4897, 0.7559], ["O", 0.6004, 0.5775, 0.3206], ["Hf", 0.0809, 0.3539, 0.7652], ["O", 0.3944, 0.6586, 0.4814], ["Hf", 0.4543, 0.4246, 0.345], ["O", 0.0592, 0.9357, 0.444], ["O", 0.64, 0.5826, 0.8589], ["Lu", 0.8112, 0.7392, 0.7014], ["O", 0.7797, 0.3742, 0.5756], ["O", 0.404, 0.499, 0.7851], ["O", 0.6894, 0.6285, 0.6381], ["O", 0.9169, 0.5637, 0.3326], ["O", 0.3037, 0.7261, 0.8681], ["O", 0.5657, 0.9853, 0.5806], ["Hf", 0.307, 0.9021, 0.4072], ["Hf", 0.5631, 0.3004, 0.6696], ["O", 0.653, 0.1508, 0.4792], ["Hf", 0.1207, 0.7568, 0.6186], ["Hf", 0.9417, 0.95, 0.3854], ["Hf", 0.1703, 0.1243, 0.4659], ["O", 0.4942, 0.0393, 0.3892], ["Hf", 0.5205, 0.5865, 0.6007], ["O", 0.5738, 0.3098, 0.5003], ["Hf", 0.8104, 0.0007, 0.7518], ["O", 0.3705, 0.465, 0.8881], ["O", 0.1788, 0.0291, 0.7649], ["Hf", 0.4732, 0.8804, 0.8301], ["O", 0.9271, 0.3633, 0.7354], ["O", 0.3356, 0.0741, 0.4496], ["O", 0.9764, 0.3042, 0.3808], ["O", 0.7976, 0.8393, 0.4441], ["O", 0.2031, 0.4969, 0.4307], ["O", 0.484, 0.3293, 0.4056], ["H", 0.3783, 0.2605, 0.2536], ["H", 0.7451, 0.9472, 0.3455], ["H", 0.9438, 0.6567, 0.2351], ["H", 0.1315, 0.0168, 0.3172], ["H", 0.6201, 0.1035, 0.8902], ["H", 0.4616, 0.5051, 0.8901], ["H", 0.0112, 0.7526, 0.8184], ["H", 0.2259, 0.7272, 0.8701]]}, "structure_after_r2scan": {"lattice_angstrom": [[12.271, 0.0, 0.0], [-6.135, 10.627, 0.0], [0.0, 0.0, 24.633]], "sites_fractional": [["Mo", 0.1875, 0.6212, 0.0654], ["Te", 0.8487, 0.286, 0.9909], ["Te", 0.8497, 0.2886, 0.1387], ["Mo", 0.3449, 0.9526, 0.0668], ["Te", 0.0173, 0.6215, 0.9931], ["Te", 0.0152, 0.6188, 0.1344], ["Mo", 0.185, 0.1193, 0.0657], ["Te", 0.8486, 0.7885, 0.9914], ["Te", 0.8509, 0.7883, 0.1396], ["Mo", 0.3452, 0.4514, 0.0657], ["Te", 0.0154, 0.1207, 0.9941], ["Te", 0.0164, 0.1223, 0.1373], ["Mo", 0.518, 0.793, 0.0673], ["Te", 0.1836, 0.4558, 0.9914], ["Te", 0.1826, 0.4549, 0.1395], ["Mo", 0.5174, 0.2936, 0.0663], ["Te", 0.1837, 0.955, 0.9912], ["Te", 0.1801, 0.9533, 0.1403], ["Mo", 0.6879, 0.6212, 0.0659], ["Te", 0.3485, 0.2869, 0.9926], ["Te", 0.3485, 0.2874, 0.1389], ["Mo", 0.8461, 0.9511, 0.0662], ["Te", 0.518, 0.6235, 0.996], ["Te", 0.517, 0.6205, 0.1378], ["Mo", 0.6865, 0.1204, 0.0658], ["Te", 0.3526, 0.7914, 0.9939], ["Te", 0.3487, 0.7882, 0.1402], ["Mo", 0.8443, 0.4493, 0.064], ["Te", 0.5152, 0.1232, 0.9957], ["Te", 0.5169, 0.1225, 0.1378], ["Mo", 0.0166, 0.7923, 0.0648], ["Te", 0.6815, 0.4547, 0.991], ["Te", 0.6852, 0.4555, 0.1398], ["Mo", 0.0166, 0.2925, 0.0652], ["Te", 0.6835, 0.9529, 0.9925], ["Te", 0.6844, 0.9559, 0.1406], ["Hf", 0.6705, 0.7606, 0.8427], ["O", 0.7887, 0.1674, 0.5901], ["Hf", 0.0181, 0.793, 0.4937], ["O", 0.1672, 0.3304, 0.5653], ["O", 0.7471, 0.0676, 0.4053], ["O", 0.1582, 0.6295, 0.6561], ["Hf", 0.6038, 0.4639, 0.7995], ["O", 0.3653, 0.7911, 0.3904], ["Hf", 0.2654, 0.2954, 0.8404], ["O", 0.6372, 0.6147, 0.5307], ["O", 0.6268, 0.9307, 0.7829], ["Hf", 0.377, 0.6387, 0.4], ["O", 0.7109, 0.3133, 0.3935], ["Hf", 0.8272, 0.2483, 0.4311], ["O", 0.1353, 0.8952, 0.5652], ["O", 0.6242, 0.1876, 0.6442], ["O", 0.4283, 0.9262, 0.4846], ["O", 0.7532, 0.5846, 0.7524], ["O", 0.8732, 0.7736, 0.5411], ["Hf", 0.4487, 0.8076, 0.5408], ["Hf", 0.9674, 0.1752, 0.5637], ["O", 0.0793, 0.1451, 0.3896], ["O", 0.592, 0.785, 0.5862], ["Hf", 0.1865, 0.493, 0.6212], ["O", 0.1377, 0.5214, 0.5406], ["O", 0.701, 0.5631, 0.4257], ["Hf", 0.0197, 0.9734, 0.8166], ["O", 0.7249, 0.8801, 0.6857], ["O", 0.4078, 0.4469, 0.5301], ["Hf", 0.3054, 0.9881, 0.5265], ["O", 0.26, 0.1427, 0.5357], ["O", 0.9859, 0.3782, 0.6147], ["O", 0.9598, 0.6708, 0.4378], ["Hf", 0.1406, 0.3385, 0.3879], ["O", 0.9275, 0.2758, 0.5031], ["O", 0.5101, 0.3732, 0.6074], ["Hf", 0.547, 0.4641, 0.4745], ["O", 0.0397, 0.9554, 0.3194], ["O", 0.7766, 0.8964, 0.337], ["O", 0.161, 0.384, 0.8401], ["O", 0.3879, 0.3004, 0.2895], ["O", 0.5632, 0.7844, 0.3876], ["Hf", 0.2606, 0.481, 0.5043], ["O", 0.9369, 0.9396, 0.7373], ["Hf", 0.633, 0.1954, 0.5558], ["O", 0.4181, 0.2685, 0.8187], ["O", 0.2181, 0.2806, 0.7609], ["O", 0.7169, 0.3971, 0.8098], ["O", 0.6108, 0.8767, 0.493], ["O", 0.0054, 0.1394, 0.6371], ["O", 0.1385, 0.1244, 0.8606], ["O", 0.2848, 0.2329, 0.6646], ["O", 0.3199, 0.8529, 0.5824], ["Hf", 0.5377, 0.7754, 0.7213], ["Hf", 0.6814, 0.7099, 0.3795], ["O", 0.7527, 0.4066, 0.6847], ["O", 0.3011, 0.4635, 0.3458], ["Hf", 0.5378, 0.2104, 0.4277], ["O", 0.4765, 0.6153, 0.6839], ["O", 0.8662, 0.7666, 0.3616], ["O", 0.5165, 0.8993, 0.6738], ["O", 0.1965, 0.8367, 0.4747], ["O", 0.4423, 0.1103, 0.58], ["O", 0.836, 0.9304, 0.8324], ["O", 0.4369, 0.1309, 0.7032], ["O", 0.9456, 0.7164, 0.6509], ["O", 0.2292, 0.3207, 0.4554], ["Hf", 0.3155, 0.2892, 0.5865], ["O", 0.9925, 0.6334, 0.5556], ["O", 0.8845, 0.4368, 0.4616], ["O", 0.1824, 0.8505, 0.3491], ["O", 0.2488, 0.8758, 0.6785], ["Hf", 0.699, 0.9842, 0.6237], ["Hf", 0.3536, 0.1019, 0.7746], ["O", 0.5642, 0.0155, 0.8822], ["O", 0.3552, 0.6241, 0.5801], ["Lu", 0.1988, 0.715, 0.7383], ["O", 0.0053, 0.7556, 0.2434], ["O", 0.5014, 0.7358, 0.8575], ["O", 0.3868, 0.7414, 0.7663], ["O", 0.3669, 0.9577, 0.7987], ["O", 0.8181, 0.9784, 0.568], ["O", 0.511, 0.3946, 0.7251], ["O", 0.7766, 0.1115, 0.693], ["Hf", 0.5721, 0.9425, 0.4254], ["O", 0.6592, 0.734, 0.7657], ["Hf", 0.9503, 0.4459, 0.5361], ["Lu", 0.0999, 0.1251, 0.7028], ["O", 0.1711, 0.548, 0.7805], ["O", 0.0131, 0.6484, 0.7669], ["Hf", 0.8315, 0.5168, 0.4024], ["O", 0.1756, 0.4097, 0.6954], ["Hf", 0.0081, 0.7599, 0.3229], ["Hf", 0.7388, 0.8215, 0.5219], ["Lu", 0.8041, 0.6019, 0.5862], ["Hf", 0.3151, 0.5766, 0.8309], ["O", 0.4883, 0.5538, 0.4182], ["O", 0.9737, 0.1627, 0.764], ["Hf", 0.3559, 0.4181, 0.7093], ["Hf", 0.8226, 0.2835, 0.6598], ["O", 0.0236, 0.1041, 0.506], ["O", 0.3427, 0.4477, 0.6287], ["O", 0.0115, 0.8196, 0.8389], ["Hf", 0.4284, 0.9871, 0.6441], ["Hf", 0.8532, 0.4919, 0.7553], ["O", 0.597, 0.5825, 0.3203], ["Hf", 0.0771, 0.3591, 0.7644], ["O", 0.3898, 0.6652, 0.4807], ["Hf", 0.4498, 0.4314, 0.3444], ["O", 0.0535, 0.9423, 0.4435], ["O", 0.6374, 0.5896, 0.8578], ["Lu", 0.8068, 0.7446, 0.701], ["O", 0.7753, 0.3814, 0.5744], ["O", 0.3995, 0.5069, 0.7837], ["O", 0.6847, 0.6346, 0.6375], ["O", 0.9194, 0.5742, 0.3338], ["O", 0.295, 0.7311, 0.8646], ["O", 0.5614, 0.9918, 0.5798], ["Hf", 0.303, 0.9081, 0.4072], ["Hf", 0.5601, 0.3077, 0.6686], ["O", 0.6475, 0.1546, 0.4785], ["Hf", 0.1163, 0.7614, 0.6187], ["Hf", 0.9359, 0.9559, 0.3855], ["Hf", 0.1668, 0.131, 0.4645], ["O", 0.4911, 0.0453, 0.389], ["Hf", 0.5156, 0.5928, 0.6], ["O", 0.569, 0.3151, 0.4993], ["Hf", 0.8067, 0.0054, 0.751], ["O", 0.3633, 0.4653, 0.8876], ["O", 0.1755, 0.0345, 0.7629], ["Hf", 0.4694, 0.8846, 0.8305], ["O", 0.9221, 0.3676, 0.7347], ["O", 0.3323, 0.0806, 0.4492], ["O", 0.9718, 0.3109, 0.3811], ["O", 0.7919, 0.8432, 0.4443], ["O", 0.1986, 0.5021, 0.4301], ["O", 0.4786, 0.3344, 0.4045], ["H", 0.3743, 0.2735, 0.2524], ["H", 0.7354, 0.9455, 0.3412], ["H", 0.9654, 0.6716, 0.2286], ["H", 0.1233, 0.0254, 0.3141], ["H", 0.6237, 0.0971, 0.8957], ["H", 0.454, 0.5059, 0.8921], ["H", 0.0082, 0.7518, 0.816], ["H", 0.2187, 0.7345, 0.8692]]}, "definitions": "The barrier for holes is the channel's valence edge less the insulator's, and that for electrons is the insulator's conduction edge less the channel's. By our own rule, the glass's valence edge passes over one filled level for every 20 anions, which in oxides usually puts it 0.2 to 0.7 eV under the highest, and with nitrogen can put it further. Its conduction edge passes over up to as many empty levels that are spread over fewer than ten atoms.", "run_times": ["r²SCAN and HSE06 on the channel in our DFT code, 2 runs (3 to 12 atoms): 17 to 235 s each on 16 vCPUs (AMD EPYC, Intel Xeon).", "melt, quench and vibrations of the glass with PET-MAD, 6 runs (106 atoms): 2,102 to 2,278 s each on 4 vCPUs (AMD EPYC).", "r²SCAN relaxation of the glass in our DFT code, 6 runs (106 atoms): 373 to 878 s each on 16 vCPUs (AMD EPYC, Intel Xeon).", "levels of the glass in our DFT code, once with HSE06 and twice with dielectric-dependent PBE0, 6 runs (106 atoms): 499 to 894 s each on 16 vCPUs (AMD EPYC, Intel Xeon).", "melt and quench of the film with PET-MAD, 16 runs (145 atoms): 1,358 to 2,782 s each on 4 vCPUs (AMD EPYC, Intel Xeon).", "relaxation of the sheet on the film with PET-MAD and D3, 16 runs (181 atoms): 408 to 820 s each on 4 vCPUs (AMD EPYC, Intel Xeon).", "r²SCAN+rVV10 relaxation of the stack in our DFT code, 16 runs (181 atoms): 124 to 483 s each on 16 vCPUs (AMD EPYC, Intel Xeon)."]}